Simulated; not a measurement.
{"material": "amorphous Zr₅₈La₃₀Si₁₂ oxide", "nominal_atomic_percent": {"La": 10.53, "O": 64.91, "Si": 4.21, "Zr": 20.35}, "how_its_cells_were_made": "The learned potential PET-MAD-S 1.6 cooled 6 melts of about 98 atoms (starting temperature 3800 to 4500 K) at 84 to 98 K/ps, with its pressure corrected to DFT's, to 45% of their starting temperature, and then to 300 K in a few ps. VASP, in r²SCAN+rVV10 without spin, then relaxed each glass's atoms and volume at 0 K. Springs kept the hot anions from pairing. So fast a quench leaves more disorder than a real glass has, and the composition may really crystallise or unmix.", "cell": "Number 5 of 6. One cell's values scatter about the glass's.", "atoms_in_the_cell": {"La": 10, "O": 65, "Si": 5, "Zr": 20}, "structure": {"method": "A learned potential's quench, last relaxed in r²SCAN+rVV10 by our DFT code.", "cubic_cell_side_angstrom": 11.126, "positions_angstrom": {"La": [[10.38, 5.24, 2.65], [4.68, 9.1, 2.34], [5.8, 2.86, 10.32], [3.13, 4.56, 8.56], [7.14, 10.84, 10.8], [7.66, 5.64, 8.45], [2.51, 4.74, 1.21], [2.49, 10.61, 4.73], [8.86, 1.83, 7.63], [4.5, 8.38, 6.79]], "O": [[3.03, 0.63, 6.91], [0.76, 7.06, 2.68], [10.14, 1.03, 3.29], [11.02, 0.61, 7.69], [5.01, 9.94, 8.83], [4.73, 2.92, 7.85], [0.83, 5.18, 4.72], [3.22, 6.21, 10.51], [8.45, 3.51, 9.46], [7.27, 6.84, 10.46], [4.96, 10.7, 0.65], [1.09, 3.57, 2.71], [4.59, 0.68, 3.38], [9.34, 6.99, 1.41], [1.66, 2.6, 8.84], [7.54, 1.03, 3.6], [4.0, 1.0, 9.74], [1.6, 1.83, 4.68], [2.93, 5.55, 3.36], [2.44, 8.63, 5.9], [0.36, 7.24, 5.98], [5.48, 5.09, 9.43], [9.0, 3.75, 1.47], [5.64, 2.36, 1.57], [2.53, 8.68, 3.21], [2.34, 8.68, 0.48], [10.66, 3.09, 6.75], [8.4, 0.03, 6.11], [8.68, 6.38, 3.95], [7.68, 9.01, 1.03], [0.36, 1.88, 0.51], [6.79, 7.63, 7.31], [9.69, 6.45, 9.53], [1.68, 10.91, 10.05], [9.57, 0.9, 9.82], [0.79, 5.44, 8.49], [9.21, 5.37, 6.63], [7.9, 1.73, 0.61], [4.16, 6.79, 5.04], [2.82, 8.33, 9.08], [3.84, 3.3, 3.09], [4.42, 4.11, 5.45], [0.08, 9.97, 5.35], [6.84, 3.98, 6.59], [6.58, 4.23, 3.63], [6.07, 10.33, 6.72], [7.51, 9.6, 4.03], [11.05, 4.48, 10.88], [0.83, 6.91, 10.66], [11.11, 9.06, 7.97], [1.24, 10.73, 2.5], [9.92, 9.16, 2.98], [6.68, 1.19, 8.86], [2.92, 1.61, 1.46], [10.6, 9.31, 0.04], [9.27, 8.6, 6.14], [4.84, 5.36, 1.45], [6.12, 7.21, 2.9], [8.5, 9.45, 9.21], [9.07, 3.54, 4.1], [4.76, 9.68, 4.68], [3.41, 3.46, 10.61], [5.69, 1.67, 5.95], [4.83, 8.28, 11.12], [2.0, 3.88, 6.55]], "Si": [[4.29, 1.91, 2.35], [5.4, 3.23, 6.37], [10.9, 8.71, 6.4], [11.1, 5.75, 9.87], [2.3, 7.57, 10.39]], "Zr": [[8.96, 7.95, 10.87], [3.71, 10.0, 10.31], [2.21, 1.73, 10.55], [4.98, 5.53, 3.56], [7.83, 9.31, 7.29], [0.72, 1.54, 2.52], [7.61, 2.67, 2.54], [4.91, 0.66, 7.84], [0.06, 5.07, 6.58], [8.11, 8.01, 2.83], [0.63, 8.9, 1.87], [5.38, 6.45, 10.99], [2.34, 3.76, 4.5], [8.05, 4.82, 5.02], [6.21, 11.12, 4.77], [9.58, 2.71, 10.94], [1.25, 1.86, 7.0], [9.41, 10.62, 4.34], [2.06, 7.17, 4.49], [10.91, 10.47, 9.39]]}}, "density": {"method": "The volume that VASP's r²SCAN+rVV10 gave after the learned potential's quench.", "known_error": "It was 4% from the measured density (root mean square) in 45 oxide glasses and dense films.", "g_per_cm3": 5.3}, "thermal_conductivity": {"method": "Calculated by the harmonic theory of Allen and Feldman, in r²SCAN+rVV10 without spin, by our plane-wave PAW DFT code. That relaxed the cell's atoms again at its volume, to 0.003 eV/Å, and found its force constants by perturbation theory, at 500 eV and Γ. They were interpolated to 4×4×4 wavevectors, with the long-ranged forces of the Born charges. A mode's diffusivity sums its couplings to the others by the heat flux, and we gave that sum's delta function a Gaussian's standard deviation of 1.1 meV, which is four spacings of the lower half of the modes. The modes have Bose–Einstein statistics, and the structure is frozen at every temperature. Anharmonicity, the long free paths of sound waves, any electrons' heat and a film's interfaces are left out.", "known_error": "It usually reads low, and it failed its check on films. For about 55 bulk oxide glasses at room temperature, it gave a median 0.8 of the measured value, and 0.65 to 1.1 for eight in ten. About a quarter of those were measured as diffusivities, which we multiplied by our own heat capacities. For 19 oxide and nitride films the median was 0.8 too, but that range was 0.5 to 1.6, and it predicted the changes between one laboratory's films no better than assuming none. In–Zn and In–Ga–Zn oxides read 0.45 to 0.75, and no oxide of Hf or Zr could be checked. Other temperatures are nearly unchecked, and the cold values can be much lower still, as Si₃N₄'s was at 100 K.", "at_300_k_w_per_m_k": 0.851, "along_x_y_and_z_at_300_k_w_per_m_k": [0.85, 0.895, 0.808], "by_temperature_w_per_m_k": {"100 K": 0.429, "150 K": 0.595, "200 K": 0.712, "250 K": 0.794, "300 K": 0.851, "400 K": 0.921, "500 K": 0.96, "600 K": 0.983}}, "dielectric_response": {"method": "Perturbation theory in r²SCAN+rVV10 by our DFT code, on a shifted 2×2×2 mesh, with the ions' part from the harmonic modes at Γ. One soft mode can dominate that part in a cell.", "known_error": "These weren't themselves checked against measurements. In 356 oxide cells both constants were a median 2% above those of a method in VASP, whose static constant erred by about 25% against measured oxides. That one was 1.6 to 1.8 times too high for five of nine films with much La or Zr, and only 0.4 to 0.6 of the four highest measured constants, those of Nb₂O₅, SrTa₂O₆, LaLuO₃ and a bismuth borate.", "electronic_dielectric_constant": 4.16, "static_dielectric_constant": 20.3, "mean_born_charges_e": {"La": 4.19, "O": -2.45, "Si": 3.56, "Zr": 4.97}}, "run_times": ["r²SCAN+rVV10 relaxation, perturbation theory with a field and Allen–Feldman sums in our DFT code (100 atoms): 585 s on 16 vCPUs (AMD EPYC)."]}